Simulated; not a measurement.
{"formula": "C14H18ClNO3", "space_group": "P-1", "property": "spin–orbit splittings at the band edges", "method": {"name": "r²SCAN with spin–orbit coupling", "program": "dft", "known_error": "In our tests on 11 semiconductors with no atom heavier than tellurium, r²SCAN's split-off energies were typically 5% under the measured ones (in Carrier and Wei, arXiv:cond-mat/0403409), while its gaps are usually too narrow, and its spin splittings have had only one test against measurement (Sakano et al., arXiv:1205.3005)."}, "notes": ["The bands, and so the gap, were made self-consistent with spin–orbit coupling, with no atom moved.", "The crystal has an inversion, which with time reversal keeps every level twofold, so no band's spins are split.", "Coordinates of k are in the reciprocal axes of the conventional cell.", "The remaining notes are on the crystal's structure and ground state.", "In a crystal of molecules, the gap in r²SCAN+rVV10 was typically 35 to 45% narrower than by G₀W₀ in our tests."], "values": {"r²SCAN_gap_without_the_coupling_eV": 2.61, "r²SCAN_gap_with_the_coupling_eV": 2.61, "valence_top_at": "zone-boundary point k = (0.5, 0, 0.5)", "conduction_bottom_at": "zone-boundary point k = (0, 0.5, 0)", "valence_spin_splitting_meV": 0, "valence_spin_splitting_coefficient_α_eV_Å": 0, "conduction_spin_splitting_meV": 0, "conduction_spin_splitting_coefficient_α_eV_Å": 0}, "structure": {"cell": {"a": 6.687, "b": 9.869, "c": 11.063, "alpha": 86.61, "beta": 78.77, "gamma": 73.64}, "sites": [["C", "2i", 0.0109, 0.3218, 0.0458], ["C", "2i", 0.0426, 0.3683, 0.1542], ["C", "2i", 0.0678, 0.1291, 0.5555], ["C", "2i", 0.0697, 0.2768, 0.5764], ["C", "2i", 0.1152, 0.1845, 0.0067], ["C", "2i", 0.1807, 0.2793, 0.2251], ["C", "2i", 0.2495, 0.0941, 0.0757], ["C", "2i", 0.2818, 0.3127, 0.5352], ["C", "2i", 0.2843, 0.1408, 0.1837], ["C", "2i", 0.3713, 0.2656, 0.4008], ["C", "2i", 0.4298, 0.2399, 0.6212], ["C", "2i", 0.4251, 0.6935, 0.6517], ["C", "2i", 0.4564, 0.7403, 0.1938], ["C", "2i", 0.4747, 0.628, 0.1032], ["H", "2i", 0.0417, 0.5252, 0.8137], ["H", "2i", 0.077, 0.8911, 0.3928], ["H", "2i", 0.0932, 0.608, 1.0088], ["H", "2i", 0.0716, 0.1173, 0.4573], ["H", "2i", 0.1449, 0.4365, 0.344], ["H", "2i", 0.2094, 0.0518, 0.5768], ["H", "2i", 0.2495, 0.4271, 0.543], ["H", "2i", 0.2932, 0.7851, 0.2394], ["H", "2i", 0.3269, -0.013, 0.0445], ["H", "2i", 0.3, 0.7428, 0.5996], ["H", "2i", 0.3898, 0.0679, 0.236], ["H", "2i", 0.3597, 0.4217, 0.9361], ["H", "2i", 0.3676, 0.7284, 0.7473], ["H", "2i", 0.4034, 0.1509, 0.399], ["H", "2i", 0.395, 0.6766, 0.0278], ["H", "2i", 0.4009, 0.5473, 0.1466], ["H", "2i", 0.4533, 0.579, 0.6501], ["H", "2i", 0.5215, 0.8249, 0.151], ["O", "2i", 0.089, 0.6338, 0.3773], ["O", "2i", 0.4197, 0.3245, 0.7129], ["O", "2i", 0.4613, 0.8815, 0.39], ["N", "2i", 0.2, 0.3298, 0.3342], ["Cl", "2i", 0.0813, 0.1247, 0.8688]], "relaxed_in": "r²SCAN+rVV10", "starting_structure": "a measured one from the Crystallography Open Database"}, "ground_state": {"method": "r²SCAN+rVV10", "program": "dft", "energy_above_hull_meV_per_atom": 195, "magnetic_order": "none"}, "notes_on_the_results": {"notes": ["Without the coupling, neither edge is a threefold level that lies clear of the other bands, so no split-off energy is given.", "The remaining notes are on the crystal's structure and ground state.", "Its volume ends 9% smaller than in the measured structure from which it began. The calculation leaves out thermal and zero-point expansion."]}, "run_times": {"this_property": ["r²SCAN single point, 2 runs (74 atoms): 26 s (16 k-points) and 33 s (72 k-points) on 16 vCPUs (Intel Xeon).", "r²SCAN single point with band energies, 2 runs (74 atoms, 16 k-points): 48 s (bands at 96 k-points) and 77 s (bands at 60 k-points) on 16 vCPUs (Intel Xeon).", "r²SCAN+SOC single point with band energies (74 atoms, 16 k-points, with a search for the band edges over many further k-points): 34 s on 16 vCPUs (Intel Xeon).", "Together these used 58 vCPU-minutes."]}}